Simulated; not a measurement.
{"material": "PtSTe on MoSe₂", "family": "stacked monolayers of transition-metal dichalcogenides", "design": {"first": "MoSe2", "second": "PtSTe"}, "what": "The band offsets of one monolayer on another. The barrier for an electron is the second sheet's conduction edge less the first's, and for a hole the first's valence edge less the second's. Where a sheet's two faces are of different elements, the one named last faces the other sheet. A polar sheet's free structure may be given either way up. No sheet's stability was tested. Structures are Cartesian, in Å.", "method": "Each free sheet is relaxed in r²SCAN+rVV10 within its structure type, after a rough relaxation in PBEsol. Its band edges against the vacuum are HSE06's, with r²SCAN's shift by spin–orbit coupling. A slightly strained common cell, relaxed in r²SCAN+rVV10, adds the dipole that joining makes. It stands for a twisted or incommensurate stack, on which the spacing and binding depend. The sheets' mixing of states and screening of each other are left out, as are excitons, and an alloy is one ordered cell. All is in VASP, without spin polarisation.", "check_against_measurements": {"summary": "Five measured barriers for electrons, all between dichalcogenides of Mo, W or Pt, were missed by 0.07 eV on average, and the difference between two that share a sheet by 0.13 eV, against 0.29 for predicting no change. Three are differences of excitons' energies that neglect their binding, so are probably too small (Baranowski 2017, Catanzaro 2023, Zhao 2024), one is converted from a valence offset (Li 2021, with Goryca 2019's gaps), and the only one from tunnelling spectra was missed by 0.26 eV (Zhang 2025). No polar sheet, no sheet of Zr, Hf or Pd, and no gap or binding energy was checked.", "properties": {"barrier for electrons": {"bar": "missed, with only five measured junctions and four independent changes, where it asks for six of each (their error in a change was 0.13 eV, against 0.29 for predicting none)", "least_change_taken_as_resolved": "0.3 eV"}}, "failed": {"barrier for holes": "an error in a change of 1.12 eV, against a bar of 0.35 and 1.07 for predicting no change, mostly through three doubtful measurements among nine"}}, "caution": "Some of these results are doubtful; see the notes after them.", "first": {"name": "MoSe2", "formula": "MoSe2", "structure_type": "trigonal prisms, like MoS₂", "edges_against_the_facing_vacuum_eV": {"r2SCAN": {"valence": -5.551, "conduction": -3.987}, "HSE06": {"valence": -5.744, "conduction": -3.84}, "HSE06_with_spin_orbit_shift": {"valence": -5.643, "conduction": -3.849}}, "edges_in_this_cell's_zone": ["K", "K"], "gap_eV": 1.795, "least_direct_gap_eV": 1.795, "vacuum_rise_from_far_to_facing_side_eV": 0.0, "before_relaxing": {"symbols": ["Se", "Mo", "Se"], "cell": [[3.3536, 0.0, 0.0], [-1.6768, 2.904303, 0.0], [0.0, 0.0, 17.349461]], "positions": [[-0.0, 1.936202, 7.0], [0.0, 0.0, 8.674731], [-0.0, 1.936202, 10.349461]]}, "relaxed": {"symbols": ["Se", "Mo", "Se"], "cell": [[3.307754, 0.0, 0.0], [-1.653877, 2.864599, 0.0], [0.0, 0.0, 17.318361]], "positions": [[-0.0, 1.909733, 7.0], [-0.0, 0.0, 8.65918], [-0.0, 1.909733, 10.318361]]}}, "second": {"name": "PtSTe", "formula": "PtTeS", "structure_type": "octahedra, like CdI₂", "edges_against_the_facing_vacuum_eV": {"r2SCAN": {"valence": -4.989, "conduction": -3.911}, "HSE06": {"valence": -5.158, "conduction": -3.717}, "HSE06_with_spin_orbit_shift": {"valence": -4.976, "conduction": -3.746}}, "edges_in_this_cell's_zone": ["Γ", "K"], "gap_eV": 1.23, "least_direct_gap_eV": 1.786, "vacuum_rise_from_far_to_facing_side_eV": -1.621, "before_relaxing": {"symbols": ["S", "Pt", "Te"], "cell": [[3.4463, 0.0, 0.0], [-1.72315, 2.984583, 0.0], [0.0, 0.0, 17.243592]], "positions": [[-0.0, 1.989722, 7.0], [0.0, 0.0, 8.359818], [1.72315, 0.994861, 10.243592]]}, "relaxed": {"symbols": ["S", "Pt", "Te"], "cell": [[3.755893, 0.0, 0.0], [-1.877947, 3.252699, 0.0], [0.0, 0.0, 16.6527]], "positions": [[-0.0, 2.168466, 7.0], [-0.0, 0.0, 8.208981], [1.877947, 1.084233, 9.6527]]}}, "alignment": "type II, with electrons in MoSe₂ and holes in PtSTe, 1.20 eV apart", "barriers_from_first_into_second_eV": {"electron": 0.033, "hole": -0.598}, "stack": {"principal_strains": [[-0.0083, -0.0083], [0.0085, 0.0085]], "spacing_A": 3.712, "rigid_binding_meV_per_A2": 16.03, "rise_of_second_sheet_by_the_dipole_eV": -0.07, "before_relaxing": {"symbols": ["Se", "Mo", "Se", "Se", "Mo", "Se", "Se", "Mo", "Se", "Se", "Mo", "Se", "S", "Pt", "Te", "S", "Pt", "Te", "S", "Pt", "Te"], "cell": [[6.560684, 0.0, 0.0], [-3.280342, 5.681719, 0.0], [0.0, 0.0, 23.400061]], "positions": [[-0.0, 1.893907, 7.0], [0.0, 0.0, 8.65918], [-0.0, 1.893907, 10.318361], [-1.640171, 4.734766, 7.0], [-1.640171, 2.84086, 8.65918], [-1.640171, 4.734766, 10.318361], [3.280342, 1.893907, 7.0], [3.280342, 0.0, 8.65918], [3.280342, 1.893907, 10.318361], [1.640171, 4.734766, 7.0], [1.640171, 2.84086, 8.65918], [1.640171, 4.734766, 10.318361], [2.496894, 0.17, 16.400061], [3.590342, 2.063906, 15.19108], [1.403447, 2.063907, 13.747361], [-0.783448, 2.063907, 16.400061], [0.31, 3.957813, 15.19108], [-1.876895, 3.957813, 13.747361], [2.496894, 3.957813, 16.400061], [0.31, 0.17, 15.19108], [4.683788, 0.17, 13.747361]]}, "relaxed": {"symbols": ["Se", "Mo", "Se", "Se", "Mo", "Se", "Se", "Mo", "Se", "Se", "Mo", "Se", "S", "Pt", "Te", "S", "Pt", "Te", "S", "Pt", "Te"], "cell": [[6.560684, 0.0, 0.0], [-3.280342, 5.681719, 0.0], [0.0, 0.0, 23.674063]], "positions": [[-0.000501, 1.893978, 7.000492], [-0.001055, 0.000388, 8.670563], [-0.004314, 1.894224, 10.343539], [-1.639945, 4.735396, 7.0], [-1.640556, 2.842075, 8.671535], [-1.63816, 4.740326, 10.33668], [3.280633, 1.89412, 7.000896], [3.282278, 0.000935, 8.670859], [3.281842, 1.894765, 10.347245], [1.640289, 4.733985, 7.000275], [1.639803, 2.838529, 8.67178], [1.640975, 4.72858, 10.340645], [2.495613, 0.168376, 16.674063], [3.589995, 2.063424, 15.482182], [1.408597, 2.064982, 14.051533], [-0.782015, 2.064219, 16.673706], [0.310563, 3.957273, 15.476034], [-1.879187, 3.950625, 14.05737], [2.49618, 3.959714, 16.673822], [0.31028, 0.170102, 15.474251], [4.680732, 0.175558, 14.053924]]}}, "notes_on_the_results": {"warnings": ["One barrier is too near zero for this method to settle the type of alignment."]}, "run_times": ["r²SCAN+rVV10 relaxation of a free sheet in VASP, on 10×10 k-points (3 atoms): 293 s on 16 vCPUs (Intel Xeon).", "r²SCAN and HSE06 bands of a free sheet in VASP, on 18×18 k-points (3 atoms): 258 s on 16 vCPUs (Intel Xeon).", "r²SCAN bands of a free sheet with spin–orbit coupling in VASP, on 36×36 k-points (3 atoms): 449 s on 16 vCPUs (Intel Xeon).", "r²SCAN+rVV10 relaxation of a free sheet in VASP, on 8×8 k-points (3 atoms): 341 s on 16 vCPUs (Intel Xeon).", "r²SCAN and HSE06 bands of a free sheet in VASP, on 12×12 k-points (3 atoms): 122 s on 16 vCPUs (AMD EPYC).", "r²SCAN bands of a free sheet with spin–orbit coupling in VASP, on 24×24 k-points (3 atoms): 206 s on 16 vCPUs (Intel Xeon).", "r²SCAN+rVV10 search for the stack's spacing in VASP, on 4×4 k-points (21 atoms): 807 s on 16 vCPUs (AMD EPYC).", "r²SCAN+rVV10 relaxation of the stack in VASP, on 4×4 k-points (21 atoms): 814 s on 16 vCPUs (AMD EPYC).", "r²SCAN+rVV10 energy and dipole of the stack in VASP, on 4×4 k-points (21 atoms): 316 s on 16 vCPUs (Intel Xeon).", "r²SCAN+rVV10 energy and dipole of the stack's lower sheet in VASP, on 4×4 k-points (12 atoms): 251 s on 16 vCPUs (Intel Xeon).", "r²SCAN+rVV10 energy and dipole of the stack's upper sheet in VASP, on 4×4 k-points (9 atoms): 165 s on 16 vCPUs (AMD EPYC)."]}